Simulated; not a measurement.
{"formula": "Ca5PdPt4", "space_group": "P4/mmm", "property": "relaxed structure and formation energy", "method": {"name": "r²SCAN", "program": "our DFT code", "known_error": "On alloys and other crystals with few anions or none in our tests, it missed measured formation enthalpies by 0.05 eV per atom and volumes by 1.5% on average. Its competing phases and elements may have used any of our builds. Put on one zero, their energies agreed within 0.13 meV per atom in nine of ten, but about one magnetic run in fifty ended in another state."}, "notes": ["A learned potential took the relaxation's first steps, and DFT finished it. No distortion of lower symmetry was looked for, except any that an order of spins or orbitals brings, so the crystal may be unstable against one.", "The values with spin–orbit coupling rest on a further run, with no atom moved. All the others leave it out. In our tests on six compounds, our DFT code and VASP differed by 0.01 eV per atom on average in the coupling's effect on the formation energy.", "The hull is built from a list of measured and predicted phases of these elements, in the same method. Most of those were relaxed by a learned potential and then loosely by DFT, which in a few left the potential's cell as it was.", "In our tests the cohesive energies of 22 transition metals missed by 0.4 eV per atom on average, and a compound carries its elements' errors in proportion.", "The states at the Fermi level are averaged over about 0.1 eV.", "A label such as Ca1 counts that element's sites, in the structure's order.", "The formation energy is relative to fcc Ca, fcc Pd (ferromagnetic in r²SCAN, unlike the real metal; the moments lower that metal by about 10 meV per Pd atom) and fcc Pt.", "Our list of phases has no other structure of this formula, so none was compared."], "values": {"formation_energy_eV_per_atom": -0.877, "energy_above_hull_meV_per_atom": 41, "cohesive_energy_eV_per_atom": 4.6, "band_gap_eV": 0.0, "states_at_fermi_level_per_eV_per_atom": 0.19, "unenhanced_sommerfeld_coefficient_mJ_per_K2_per_mol_of_atoms": 0.45, "density_g_per_cm3": 8.62, "volume_Å3_per_atom": 20.94, "magnetic_order": "none", "formation_energy_with_spin_orbit_eV_per_atom": -0.82, "band_gap_with_spin_orbit_eV": 0.0, "states_at_fermi_level_with_spin_orbit_per_eV_per_atom": 0.21, "dimensions_of_bonding": 3, "is_polar": false, "nearest_neighbours_Å": {"Ca–Pt": 2.98, "Ca–Pd": 3.05}, "neighbours": {"Ca1": "8 Pt at 3.00 Å and 6 Ca (2 at 3.42 and 4 at 3.48 Å)", "Ca2": "8 Pt (4 at 3.00 and 4 at 3.01 Å) and 6 Ca (1 at 3.41, 1 at 3.42 and 4 at 3.48 Å)", "Ca3": "4 Pt at 2.98 Å, 4 Pd at 3.05 Å and 5 Ca (1 at 3.41 and 4 at 3.48 Å)", "Pd": "8 Ca at 3.05 Å, 2 Pt at 3.47 Å and 4 Pd at 3.48 Å", "Pt1": "8 Ca at 3.00 Å and 6 Pt (2 at 3.44 and 4 at 3.48 Å)", "Pt2": "8 Ca (4 at 2.98 and 4 at 3.01 Å), 5 Pt (1 at 3.44 and 4 at 3.48 Å) and 1 Pd at 3.47 Å"}, "lowest_mixture_of_other_formulas": [{"formula": "Ca5Pt4", "space_group": "Pnma", "share_of_atoms": 0.45, "formation_energy_eV_per_atom": -0.939, "structure_is_by_analogy": true}, {"formula": "CaPt", "space_group": "P6_3/mmc", "share_of_atoms": 0.4, "formation_energy_eV_per_atom": -0.971, "structure_is_by_analogy": true}, {"formula": "CaPd2", "space_group": "Fd-3m", "share_of_atoms": 0.15, "formation_energy_eV_per_atom": -0.716, "structure_is_from": "the Materials Project"}], "energy_above_that_mixture_meV_per_atom": 41}, "structure": {"cell": {"a": 3.482, "c": 17.272}, "sites": [["Ca", "1a", 0, 0, 0], ["Ca", "2g", 0, 0, 0.1983], ["Ca", "2g", 0, 0, 0.3958], ["Pd", "1d", 0.5, 0.5, 0.5], ["Pt", "2h", 0.5, 0.5, 0.0995], ["Pt", "2h", 0.5, 0.5, 0.2989]], "relaxed_in": "r²SCAN", "before_relaxation": {"source": "a calculated one from the Alexandria database", "space_group": "P4/mmm", "cell": {"a": 3.599, "c": 16.446}, "sites": [["Ca", "1a", 0, 0, 0], ["Ca", "2g", 0, 0, 0.1989], ["Ca", "2g", 0, 0, 0.3974], ["Pd", "1d", 0.5, 0.5, 0.5], ["Pt", "2h", 0.5, 0.5, 0.0997], ["Pt", "2h", 0.5, 0.5, 0.2995]]}}, "notes_on_the_results": {"notes": ["The relaxed crystal is itself among the listed phases, one from Alexandria.", "No lower state came from starting with parallel spins.", "Its electrons could fill whole bands, but these overlap the next by at least 0.91 eV."]}, "run_times": {"relaxation_and_ground_state": ["The learned potential PET-MAD, first guess at the structure, which DFT may not use (10 atoms): 11 s on 4 vCPUs (AMD EPYC).", "Our DFT code, r²SCAN single point, 5 runs (10 atoms): from 13 s (50 k-points, spin-polarised) to 28 s (392 k-points) on 4 vCPUs (AMD EPYC), summing to 97 s.", "Our DFT code, r²SCAN relaxation, 2 runs (10 atoms, 5 steps): 11 s (256 k-points) and 16 s (392 k-points) on 16 vCPUs (AMD EPYC).", "Our DFT code, r²SCAN single point with band energies (10 atoms, 256 k-points, bands at 130 k-points): 14 s on 16 vCPUs (AMD EPYC).", "Our DFT code, r²SCAN single point with density of states (10 atoms, 98 k-points, 784-point k-mesh for the density of states): 25 s on 4 vCPUs (AMD EPYC).", "Our DFT code, r²SCAN+SOC single point with density of states (10 atoms, 98 k-points, 784-point k-mesh for the density of states): 29 s on 16 vCPUs (AMD EPYC).", "Together these used 28 vCPU-minutes."]}}